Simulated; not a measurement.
{"formula": "Gd3Lu5O12", "space_group": "P1", "property": "piezoelectric response", "method": {"name": "r²SCAN, from the Berry phases and stresses of strained cells, the Born charges and the vibrations at Γ, at 0 K, with those charges from Berry phases, and with the electronic permittivity in HSE06, in its magnetic order", "program": "dft", "known_error": "In our tests of r²SCAN on three crystals like wurtzite, d₃₃ was 2 to 20% from the measured one, and a soft crystal's coefficients, or those whose electrons' and atoms' parts largely cancel, can be much further off; none of those tests was on a magnet."}, "notes": ["Perturbation theory here doesn't take r²SCAN with spin, so the electronic permittivity, on which k² and g rest in part, is HSE06's. In our tests HSE06's electronic permittivity was 5% below the measured one in MnO, and 7 to 25% below PBEsol+U's in four oxides.", "The coefficients are the independent ones of one domain, in Voigt's notation, with x along a and y in the plane of a and b. e is for a held strain, and d for a free crystal. Both change sign in the inverted crystal.", "The remaining notes are on the crystal's structure and ground state.", "The gap in r²SCAN is typically 20 to 30% too narrow, by our tests.", "r²SCAN can choose the wrong magnetic order, or give one to a crystal that really has none."], "caution": "The crystal's structure or ground state is in some doubt; see the notes after the results.", "values": {"largest_longitudinal_e_C_per_m2": 0.1, "largest_longitudinal_d_pC_per_N": 0.5, "largest_shear_d_pC_per_N": 0.8, "size_of_hydrostatic_d_pC_per_N": 0.3, "largest_longitudinal_g_mV_m_per_N": 4.2, "largest_thickness_coupling_k2_percent": 0.0, "largest_shear_thickness_coupling_k2_percent": 0.0, "largest_clamped_film_e31f_C_per_m2": 0.06, "largest_harvesting_figure_GPa": 0.03, "e_C_per_m2": {"e11": 0.04, "e12": 0.03, "e13": 0.05, "e14": 0.0, "e15": 0.0, "e16": 0.01, "e21": 0.0, "e22": -0.01, "e23": 0.06, "e24": 0.01, "e25": 0.01, "e26": 0.03, "e31": 0.02, "e32": 0.01, "e33": 0.04, "e34": 0.04, "e35": 0.02, "e36": 0.01}, "d_pC_per_N": {"d11": 0.1, "d12": 0.0, "d13": 0.1, "d14": 0.0, "d15": 0.0, "d16": 0.1, "d21": -0.1, "d22": -0.1, "d23": 0.3, "d24": 0.1, "d25": 0.1, "d26": 0.3, "d31": 0.1, "d32": -0.1, "d33": 0.1, "d34": 0.5, "d35": 0.3, "d36": 0.2}}, "structure": {"cell": {"a": 9.098, "b": 9.115, "c": 9.116, "alpha": 109.52, "beta": 109.33, "gamma": 109.41}, "sites": [["Gd", "1a", 0, 0, 0], ["Gd", "1a", 0.0313, 0.7494, 0.2179], ["Gd", "1a", 0.2206, 0.9673, 0.6893], ["Gd", "1a", 0.2862, 0.4665, 0.2518], ["Gd", "1a", 0.5037, 0.9358, 0.4342], ["Gd", "1a", 0.7815, 0.4645, 0.7474], ["Lu", "1a", 0.0011, 0.4966, 0.5013], ["Lu", "1a", 0.2484, 0.2198, 0.4715], ["Lu", "1a", 0.2532, 0.7133, 0.9652], ["Lu", "1a", 0.4674, 0.6823, 0.7198], ["Lu", "1a", 0.5001, 0.4344, 0.9355], ["Lu", "1a", 0.5384, 0.2518, 0.2183], ["Lu", "1a", 0.716, 0.9679, 0.1826], ["Lu", "1a", 0.7508, 0.2173, 0.9698], ["Lu", "1a", 0.752, 0.7155, 0.4651], ["Lu", "1a", 0.9672, 0.1825, 0.7156], ["O", "1a", 0.0183, 0.2596, 0.995], ["O", "1a", 0.0181, 0.748, 0.9544], ["O", "1a", 0.0257, 0.4424, 0.7257], ["O", "1a", 0.2074, 0.4446, 0.4617], ["O", "1a", 0.2205, 0.2338, 0.7126], ["O", "1a", 0.2423, 0.6753, 0.1914], ["O", "1a", 0.2627, 0.7529, 0.7403], ["O", "1a", 0.2912, 0.2068, 0.237], ["O", "1a", 0.2944, 0.9968, 0.4805], ["O", "1a", 0.479, 0.9873, 0.1967], ["O", "1a", 0.4859, 0.1791, 0.9426], ["O", "1a", 0.4931, 0.6846, 0.9814], ["O", "1a", 0.5153, 0.4553, 0.696], ["O", "1a", 0.5196, 0.4908, 0.1973], ["O", "1a", 0.5303, 0.7273, 0.5177], ["O", "1a", 0.7104, 0.9461, 0.9248], ["O", "1a", 0.7131, 0.1831, 0.7032], ["O", "1a", 0.7398, 0.4769, 0.4938], ["O", "1a", 0.7667, 0.9564, 0.4331], ["O", "1a", 0.776, 0.4831, 0.0091], ["O", "1a", 0.7975, 0.2502, 0.2403], ["O", "1a", 0.9786, 0.6995, 0.4275], ["O", "1a", 0.979, 0.9849, 0.2443], ["O", "1a", 0.9814, 0.9431, 0.7308]], "relaxed_in": "r²SCAN", "starting_structure": "a guess, made by putting other elements into another crystal's structure, and relaxing or resizing it with learned potentials"}, "ground_state": {"method": "r²SCAN", "program": "dft", "energy_above_hull_meV_per_atom": 9, "magnetic_order": "ferrimagnetic", "kind_of_order_is_decided_in_this_method": false}, "notes_on_the_results": {"notes": ["Elastic constants, with the atoms free and no field: C₁₁ = 250, C₁₂ = 105, C₁₃ = 105, C₂₂ = 247, C₂₃ = 109, C₃₃ = 249, C₄₄ = 70.2, C₅₅ = 64.0 and C₆₆ = 63.2 GPa, among others.", "The longitudinal e is largest in size along (x, y, z) = (0.44, 0.44, 0.78), at +0.10 C/m². Of that, −0.02 comes from the electrons with the atoms held, and +0.12 from the atoms' shifts.", "A plate's most nearly longitudinal thickness vibration has a coupling k² of under 0.1%, however the plate is cut. A shear thickness vibration's k² is under 0.1% in any cut.", "In a film that its substrate holds in the plane, the transverse coefficient e₃₁,f, which is the charge on its faces for a stretch in the plane, is up to 0.06 C/m² in size, with the film's normal along (x, y, z) = (0.10, 0.99, −0.03). With that normal, e₃₁,f is +0.06 C/m² for a stretch along (x, y, z) = (0.13, 0.01, 0.99), against −0.01 for one across that. Of the +0.06, −0.01 comes from the electrons with the atoms held, and +0.07 from the atoms' shifts, to which the vibration at 313 cm⁻¹ (97% O, by kinetic energy) gives +0.08. The harvesting figure e₃₁,f²/ε is under 0.1 GPa.", "In size, the largest longitudinal d is 0.5 pC/N, along (x, y, z) = (0.36, 0.47, 0.80). The largest voltage coefficient g of a plate with electrodes on its faces, which is d over the free crystal's permittivity, both along its normal, is 4.2 mV m/N, along (x, y, z) = (0.36, 0.47, 0.80). The largest shear coefficient of any cut is 0.8 pC/N in size, with the field along (x, y, z) = (0.00, 0.86, 0.51), and the shear in a plane that contains the field. The hydrostatic coefficient, which is the polarisation that an equal pressure on all sides gives, is 0.3 pC/N in size.", "For comparison, the crystal was relaxed again and calculated wholly in PBEsol. Its volume there is 1.7% smaller. Its gap on the k-mesh is then 3.13 eV. That gives a largest longitudinal e of 0.09 C/m² and d of 0.4 pC/N. That relaxation, and any run in PBEsol with phonons or Berry phases, count in this record's times, but not in its values.", "The remaining notes are on the crystal's structure and ground state.", "The magnetic order is undecided, since the lowest states are too close to rank with confidence.", "The gap depends on the order: in r²SCAN and on the same k-points, another state, with opposed spins and no net moment, has a gap that is 0.05 eV wider."]}, "run_times": {"this_property": ["r²SCAN finite-difference Γ-point phonons with their ground state (40 atoms, 3×3×3 k-mesh, spin-polarised): 4.2 h on 16 vCPUs (Intel Xeon).", "r²SCAN single point with Berry-phase polarisation, 254 runs (40 atoms, 3×3×3 k-mesh, spin-polarised): 44 s to 3.0 min each on 16 vCPUs, summing to 7.3 h.", "HSE06 single point (40 atoms, 8 k-points, spin-polarised): 4.1 min on 16 vCPUs (Intel Xeon).", "HSE06 DFPT permittivity and Born charges with their ground state (40 atoms, 8 k-points, further k-points of its own for the field's response, spin-polarised): 57 min on 32 vCPUs (Intel Xeon).", "PBEsol single point, 2 runs (40 atoms, spin-polarised): 45 s (3×3×3 k-mesh) and 2.8 min (4×4×4 k-mesh) on 16 vCPUs (Intel Xeon).", "PBEsol relaxation (40 atoms, 3×3×3 k-mesh, spin-polarised, 5 steps): 84 s on 16 vCPUs (Intel Xeon).", "PBEsol single point with band energies, 2 runs (40 atoms, 4×4×4 k-mesh, spin-polarised): 4.0 min (bands at 7 k-points) and 5.8 min (bands at 80 k-points) on 16 vCPUs (Intel Xeon).", "PBEsol DFPT Γ-point phonons, permittivity and Born charges with their ground state (40 atoms, 3×3×3 k-mesh, further k-points of its own for the field's response, spin-polarised): 61 min on 16 vCPUs (Intel Xeon).", "PBEsol single point with Berry-phase polarisation, 13 runs (40 atoms, 3×3×3 k-mesh, spin-polarised): 31 s to 1.8 min each on 16 vCPUs, summing to 15 min.", "Together these used 238 vCPU-hours."]}}